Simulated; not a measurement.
{"formula": "Ba4NiTa10O30", "space_group": "C2", "property": "orbital make-up of the electronic states", "method": {"name": "r²SCAN+U (U = 2.4 eV on Ni), with Löwdin's projections of the states", "program": "our DFT code", "known_error": "In our tests on eleven compounds of Cr to Ni, VASP's U, which acts on other orbitals than our DFT code's, gave the d states 1 to 9 points more of the valence edge, in one made the lowest empty state another band's, and moved the d states' centre up by up to 0.4 eV and the anion's p down by up to 0.6 in the five where those were compared, while another choice of orbitals often changes a share by 10 to 60% of itself."}, "notes": ["Our DFT code projects the states on free atoms' orbitals, made orthogonal by Löwdin's method, and our own script averages over energy, so counts and shares are approximate.", "A shell's centre is the mean energy of the middle 80% of its filled states, over all its element's atoms, and its marks are the means around their 10% and 90% points. Its count includes its share of the bonds, so a formally empty shell has one too.", "What a shell has below the lowest energy that is counted, as in the 2s bands of N, O and F, is left out, so its count can be short.", "Energies are from the valence-band top, and states are counted down to −12 eV, or −17 for Ba 5p. A shell may have gaps between its marks, so its centre is a mean and needn't be a level. Weight in a distant band can pull a mark far out, and the centre too.", "The U lowers the filled states of the shell that it acts on and raises the empty ones, so these figures depend on its size.", "The shares of the highest filled and the lowest empty state are means over any states that are degenerate with them. Those within 0.3 eV can differ, since a flatter band nearby can outweigh that state.", "The rest of the states lies in shells that aren't named, such as most elements' outer s, or in no orbital, as between the atoms. Most metals' empty p shells aren't projected on, so their neighbours' counts and shares take in part of that weight.", "The empty d shell of Ba is projected on for the shares, and not for the counts.", "The d shell of Ba is wide enough to take in part of the neighbours' states, so its weight in the filled states can be too high.", "These states are calculated without spin–orbit coupling, which would split Ba 5p and Ta 5d.", "The remaining notes are on the crystal's structure and ground state.", "In our tests on oxides of divalent Mn or Ni, the gap in r²SCAN with a U was mostly too narrow, by up to 1.8 eV.", "r²SCAN+U can choose the wrong magnetic order, or give one to a crystal that really has none.", "With a U, an order of the d orbitals can distort a crystal far more than it really does."], "caution": "The crystal's structure or ground state is in some doubt; see the notes after the results.", "structure": {"cell": {"a": 12.816, "b": 15.197, "c": 7.797, "beta": 127.18}, "sites": [["Ba", "2a", 0, 0, 0], ["Ba", "2a", 0, 0.4093, 0], ["Ba", "2b", 0, 0.0133, 0.5], ["Ba", "2b", 0, 0.4195, 0.5], ["Ni", "2a", 0, 0.7372, 0], ["Ta", "4c", 0.0001, 0.2085, 0.7493], ["Ta", "4c", 0.1821, 0.5868, 0.9352], ["Ta", "4c", 0.1846, 0.5848, 0.4365], ["Ta", "4c", 0.1865, 0.8383, 0.9361], ["Ta", "4c", 0.1868, 0.8367, 0.4401], ["O", "2a", 0, 0.2267, 0], ["O", "2b", 0, 0.1895, 0.5], ["O", "4c", 0.0002, 0.8742, 0.2852], ["O", "4c", 0.0006, 0.537, 0.2355], ["O", "4c", 0.1279, 0.1114, 0.3583], ["O", "4c", 0.1293, 0.3022, 0.4068], ["O", "4c", 0.1296, 0.7067, 0.9201], ["O", "4c", 0.1324, 0.1141, 0.9029], ["O", "4c", 0.1321, 0.301, 0.8519], ["O", "4c", 0.1388, 0.8377, 0.142], ["O", "4c", 0.1406, 0.7051, 0.3596], ["O", "4c", 0.1648, 0.5797, 0.666], ["O", "4c", 0.1991, 0.5616, 0.1987], ["O", "4c", 0.2053, 0.8311, 0.707], ["O", "4c", 0.2462, 0.9555, 0.0164], ["O", "4c", 0.2469, 0.9547, 0.4784]], "relaxed_in": "r²SCAN+U (U = 2.4 eV on Ni)", "starting_structure": "a calculated one from the Materials Project"}, "values": {"filled_shells": {"Ba 5p": {"electrons_per_atom": 5.9, "centre_eV": -10.78, "lower_mark_eV": -11.1, "upper_mark_eV": -9.7}, "Ni 3d": {"electrons_per_atom": 8.2, "centre_eV": -3.17, "lower_mark_eV": -5.3, "upper_mark_eV": -1.0}, "Ta 5d": {"electrons_per_atom": 2.3, "centre_eV": -3.92, "lower_mark_eV": -5.5, "upper_mark_eV": -2.0}, "O 2p": {"electrons_per_atom": 5.0, "centre_eV": -2.51, "lower_mark_eV": -5.0, "upper_mark_eV": -0.7}}, "shares_within_0.3_eV_of_the_valence_band_top_percent": {"O 2p": 94, "Ni 3d": 3, "Ta 5d": 1, "Ba 5d": 1, "the rest": 1}, "shares_within_0.3_eV_of_the_conduction_band_bottom_percent": {"Ni 3d": 61, "Ta 5d": 29, "O 2p": 8, "the rest": 2}, "shares_of_the_highest_filled_state_percent": {"O 2p": 94, "Ni 3d": 4, "the rest": 1}, "shares_of_the_lowest_empty_state_percent": {"Ta 5d": 92, "Ni 3d": 4, "O 2p": 2, "Ba 5d": 1, "the rest": 1}, "other_spins_edge_below_the_valence_band_top_eV": 0.14, "other_spins_edge_above_the_conduction_band_bottom_eV": 0.01, "top_and_bottom_have_opposite_spins": true}, "ground_state": {"method": "r²SCAN+U", "program": "our DFT code", "energy_above_hull_meV_per_atom": 25, "magnetic_order": "ferromagnetic", "kind_of_order_is_decided_in_this_method": false}, "notes_on_the_results": {"notes": ["The highest energy at which Ba 5p holds most of the states is −10.54 eV, and the next band begins 4.65 eV above that.", "The remaining notes are on the crystal's structure and ground state.", "The crystal's relaxation began in space group Imm2 with 45 atoms in the primitive cell, and didn't keep that symmetry.", "The magnetic order is undecided, since the lowest states are too close to rank with confidence. The spins lie 7.8 Å or more apart and hardly couple, so they would be paramagnetic at all but the lowest temperatures.", "The gap depends on the order: in r²SCAN+U and on the same k-points, another state, with opposed spins and no net moment, has a gap that is 0.08 eV wider.", "The electrons with a U may settle in several states, and this is the lowest that a search found in this cell."]}, "run_times": {"this_property": ["Our DFT code, r²SCAN+U single point with density of states, 2 runs (45 atoms, 36 k-points, 441-point k-mesh for the density of states, spin-polarised): 8.5 to 14 min each on 16 vCPUs (AMD EPYC).", "Of these, the runs added for the analysis of the shells (methods run: r²SCAN+U) used 3.7 vCPU-hours.", "Of these, the runs added for the analysis of the band edges (methods run: r²SCAN+U) used 2.3 vCPU-hours.", "A calculation may also rest on runs that weren't added for it."]}}